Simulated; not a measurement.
{"material": "amorphous Al₀.₉Sc₀.₁O₁.₅ on Ge", "family": "amorphous insulators on silicon, germanium and other cubic channels", "design": {"channel": "Ge", "host": "Al", "guest": "Sc", "share": 0.1, "nitrogen": 0}, "what": "one periodic stack of amorphous Al₀.₉Sc₀.₁O₁.₅ and Ge(001), with two interfaces", "formula": "Al54Sc6Ge88O106", "method": "A stack is periodic, with two abrupt interfaces on Ge(001), and has no native oxide, interlayer, hydrogen or fixed charge. The insulator has just enough extra anions to take the electrons of the faces' cut bonds. The insulator was melted and quenched between the faces by the learned potential PET-MAD, with every mass set to 25 u, under restraints that keep the channel whole, its back bonds free of anions, the anions apart and the film unpolarised. Then r²SCAN relaxed it for up to about eight steps at one k-point, with the channel's inner planes held, and lined up the two sides by the potentials at their atoms. The insulator's edges are medians over 6 cells of the glass alone, which PET-MAD quenched and r²SCAN relaxed. They are from PBE0 with 1/ε∞ of exact exchange, in one snapshot of PET-MAD's zero-point and 300 K vibrations. The channel's edges are HSE06's at r²SCAN's lattice, with the valence edge raised as spin–orbit coupling raises r²SCAN's. The code is our DFT code, but for the channel's lattice and spin–orbit shift and the glass's ε∞, which are VASP's.", "check_against_measurements": {"summary": "This method failed its check, against internal photoemission from one group on 12 channels and photoemission from seven groups on silicon. Between channels, a change in the insulator's conduction edge over the channel's valence edge was 0.68 eV off (root mean square), where 0.5 was allowed and predicting no change gives 0.70. A change of insulator was 0.69 eV off for electrons, against 0.64, and 0.87 for holes, against 0.92. Without silica, both were about twice as far off as predicting no change. Against internal photoemission, the conduction edges of insulators other than silica lay 0.5 eV too low on silicon, on average, and 0.5 eV too high on germanium. Barriers for holes were 0.7 eV too high on average, and Al₂O₃'s and HfO₂'s on silicon 0.9 to 2.3 eV too high. Nine of the alloy channels weren't compared, SiGe among them. The channel's gap, which the barrier for electrons subtracts, is unchecked, as are the density, the permittivity and the bonds.", "properties": {}}, "caveats": ["The potential feels no long-range field, and it sets where the ions near the interface end up, and so the interface's dipole. Melting eight pairs again in r²SCAN moved their mean barriers by up to 0.7 eV, and the standard errors leave that out.", "A stack has a gap if r²SCAN gives it over 0.3 eV at its one k-point. The others are averaged in, and the mean is unsound if they are the majority.", "By our own rule, a cell is partly crystallised if its cations' strongest Bragg peak is over half a perfect crystal's. Glassy ones have 0.15 to 0.4 of it, and some lie between.", "The hybrid's gaps of these glasses can miss those of real films by about 2 eV either way. Silica's is 9.9 eV against a measured 8.9 (Afanas'ev and Stesmans, 2000)."], "against_photoemission": "This very pair wasn't compared. In the check's Al₂O₃ on Ge, the insulator's conduction edge over the channel's valence edge is 0.58 eV above one group's measured value, and the barrier for holes is 0.48 eV above what follows from that group's gap of the insulator. This design may miss by another amount.", "this_stack": {"electron_barrier_ev": 3.144, "hole_barrier_ev": 3.238, "r2scan_gap_at_one_k_point_ev": 0.947}, "mean_of_all_stacks": {"electron_barrier_ev": 2.637, "hole_barrier_ev": 3.746, "percent_with_a_gap": 90.0}, "partly_crystallised": false, "strongest_bragg_peak_of_the_cations": 0.236, "mean_atom_of_the_channel_faces": {"bonds_to_insulator_anions": 2.0, "bonds_to_insulator_cations": 0.0, "bonds_along_the_face": 0.0, "share_with_under_four_bonds": 0.0}, "largest_force_left_ev_angstrom": 0.075, "quench_ps": 13.8, "structure_from_learned_potential": {"lattice_angstrom": [[11.361, 0.0, 0.0], [0.0, 11.361, 0.0], [0.0, 0.0, 31.521]], "sites_fractional": [["Ge", 0.9791, 0.9933, 0.4519], ["Ge", 0.2925, 0.254, 0.4478], ["Ge", 0.9793, 0.4752, 0.4526], ["Ge", 0.2718, 0.7627, 0.4471], ["Ge", 0.4779, 0.9783, 0.4498], ["Ge", 0.7546, 0.2806, 0.4496], ["Ge", 0.4904, 0.4751, 0.4471], ["Ge", 0.7862, 0.7732, 0.4523], ["Ge", 0.1258, 0.3597, 0.4094], ["Ge", 0.3882, 0.12, 0.4003], ["Ge", 0.1234, 0.8778, 0.4082], ["Ge", 0.3796, 0.6224, 0.4044], ["Ge", 0.6273, 0.3782, 0.3997], ["Ge", 0.8669, 0.1291, 0.4071], ["Ge", 0.6322, 0.8748, 0.4097], ["Ge", 0.8935, 0.6333, 0.4063], ["Ge", 0.9999, 0.2457, 0.3615], ["Ge", 0.2474, 0.001, 0.361], ["Ge", 0.0087, 0.7559, 0.3599], ["Ge", 0.2452, 0.4961, 0.3627], ["Ge", 0.504, 0.2508, 0.3573], ["Ge", 0.7458, 0.0023, 0.3618], ["Ge", 0.5065, 0.7501, 0.3619], ["Ge", 0.7573, 0.5102, 0.3609], ["Ge", 0.125, 0.125, 0.3154], ["Ge", 0.375, 0.375, 0.3154], ["Ge", 0.125, 0.625, 0.3154], ["Ge", 0.375, 0.875, 0.3154], ["Ge", 0.625, 0.125, 0.3154], ["Ge", 0.875, 0.375, 0.3154], ["Ge", 0.625, 0.625, 0.3154], ["Ge", 0.875, 0.875, 0.3154], ["Ge", 0.0, 0.0, 0.2703], ["Ge", 0.25, 0.25, 0.2703], ["Ge", 0.0, 0.5, 0.2703], ["Ge", 0.25, 0.75, 0.2703], ["Ge", 0.5, 0.0, 0.2703], ["Ge", 0.75, 0.25, 0.2703], ["Ge", 0.5, 0.5, 0.2703], ["Ge", 0.75, 0.75, 0.2703], ["Ge", 0.125, 0.375, 0.2253], ["Ge", 0.375, 0.125, 0.2253], ["Ge", 0.125, 0.875, 0.2253], ["Ge", 0.375, 0.625, 0.2253], ["Ge", 0.625, 0.375, 0.2253], ["Ge", 0.875, 0.125, 0.2253], ["Ge", 0.625, 0.875, 0.2253], ["Ge", 0.875, 0.625, 0.2253], ["Ge", 0.0, 0.25, 0.1802], ["Ge", 0.25, 0.0, 0.1802], ["Ge", 0.0, 0.75, 0.1802], ["Ge", 0.25, 0.5, 0.1802], ["Ge", 0.5, 0.25, 0.1802], ["Ge", 0.75, 0.0, 0.1802], ["Ge", 0.5, 0.75, 0.1802], ["Ge", 0.75, 0.5, 0.1802], ["Ge", 0.125, 0.125, 0.1352], ["Ge", 0.375, 0.375, 0.1352], ["Ge", 0.125, 0.625, 0.1352], ["Ge", 0.375, 0.875, 0.1352], ["Ge", 0.625, 0.125, 0.1352], ["Ge", 0.875, 0.375, 0.1352], ["Ge", 0.625, 0.625, 0.1352], ["Ge", 0.875, 0.875, 0.1352], ["Ge", 0.0028, 0.9944, 0.0893], ["Ge", 0.2589, 0.2488, 0.0897], ["Ge", 0.9957, 0.5062, 0.0911], ["Ge", 0.2599, 0.7407, 0.09], ["Ge", 0.4959, 0.0089, 0.0905], ["Ge", 0.7523, 0.2505, 0.0894], ["Ge", 0.5046, 0.4964, 0.086], ["Ge", 0.7528, 0.7483, 0.0898], ["Ge", 0.1319, 0.3863, 0.0522], ["Ge", 0.4047, 0.1528, 0.0402], ["Ge", 0.1363, 0.8671, 0.0471], ["Ge", 0.3814, 0.6215, 0.0398], ["Ge", 0.6439, 0.3799, 0.0395], ["Ge", 0.881, 0.1268, 0.0458], ["Ge", 0.6254, 0.881, 0.0514], ["Ge", 0.888, 0.6384, 0.0427], ["Ge", 0.0297, 0.246, 0.0091], ["Ge", 0.2538, 0.0195, 0.0132], ["Ge", 0.0389, 0.7337, 0.995], ["Ge", 0.229, 0.5107, 0.001], ["Ge", 0.5781, 0.2445, 0.9842], ["Ge", 0.7398, 0.0094, 0.0062], ["Ge", 0.4972, 0.7749, 0.0026], ["Ge", 0.7913, 0.4929, 0.9977], ["Al", 0.9365, 0.6166, 0.6701], ["O", 0.8339, 0.9932, 0.8786], ["O", 0.2024, 0.0042, 0.8086], ["O", 0.5149, 0.4706, 0.9695], ["Al", 0.2718, 0.0749, 0.8535], ["O", 0.8826, 0.8811, 0.4837], ["O", 0.0784, 0.3352, 0.6749], ["O", 0.6461, 0.6576, 0.596], ["Al", 0.8469, 0.9205, 0.5428], ["O", 0.6664, 0.4028, 0.744], ["O", 0.0703, 0.1515, 0.627], ["O", 0.354, 0.9633, 0.8844], ["Sc", 0.1562, 0.2949, 0.6146], ["Al", 0.8702, 0.0412, 0.7804], ["Sc", 0.6243, 0.1317, 0.5388], ["Al", 0.7901, 0.6591, 0.584], ["Al", 0.2335, 0.8996, 0.5825], ["O", 0.2047, 0.2798, 0.765], ["O", 0.5286, 0.594, 0.729], ["O", 0.9602, 0.0147, 0.557], ["O", 0.8098, 0.7736, 0.9053], ["Al", 0.7557, 0.4201, 0.6988], ["O", 0.6385, 0.1405, 0.8558], ["O", 0.2874, 0.4501, 0.6664], ["O", 0.427, 0.6506, 0.5624], ["O", 0.7893, 0.6911, 0.7563], ["O", 0.7824, 0.9159, 0.9647], ["O", 0.7364, 0.9756, 0.7984], ["O", 0.6196, 0.777, 0.8077], ["Al", 0.677, 0.0664, 0.641], ["O", 0.5672, 0.82, 0.7346], ["O", 0.8255, 0.2835, 0.6901], ["Al", 0.7784, 0.2765, 0.6281], ["Sc", 0.0829, 0.6941, 0.8879], ["O", 0.1347, 0.1243, 0.0031], ["O", 0.29, 0.4964, 0.5381], ["Al", 0.475, 0.8874, 0.8637], ["O", 0.7142, 0.991, 0.5401], ["O", 0.9993, 0.0227, 0.9293], ["O", 0.5065, 0.3196, 0.6559], ["O", 0.3891, 0.3682, 0.4667], ["O", 0.2764, 0.1569, 0.4904], ["O", 0.8834, 0.3285, 0.5942], ["O", 0.5632, 0.5037, 0.499], ["Al", 0.1572, 0.6734, 0.7219], ["Al", 0.4504, 0.5002, 0.5443], ["O", 0.0491, 0.2474, 0.9517], ["Al", 0.8536, 0.858, 0.6396], ["O", 0.9594, 0.9024, 0.7756], ["O", 0.0389, 0.1067, 0.4814], ["Sc", 0.9573, 0.1329, 0.8787], ["O", 0.7446, 0.3638, 0.8536], ["O", 0.8255, 0.2183, 0.9162], ["Al", 0.7942, 0.6234, 0.9013], ["O", 0.8518, 0.8028, 0.5825], ["Al", 0.6972, 0.9939, 0.8545], ["Al", 0.9594, 0.0643, 0.6078], ["Al", 0.0567, 0.9455, 0.8179], ["O", 0.629, 0.0966, 0.9821], ["O", 0.9155, 0.5677, 0.8755], ["O", 0.3691, 0.8743, 0.4648], ["Al", 0.9495, 0.7937, 0.7366], ["Al", 0.4002, 0.5542, 0.695], ["O", 0.6506, 0.1949, 0.6049], ["O", 0.1874, 0.5178, 0.7401], ["O", 0.8916, 0.5875, 0.6192], ["O", 0.0321, 0.8521, 0.863], ["O", 0.5215, 0.9765, 0.8239], ["O", 0.4264, 0.5733, 0.9095], ["O", 0.234, 0.933, 0.6378], ["Al", 0.6325, 0.6849, 0.7597], ["O", 0.6851, 0.2402, 0.4952], ["Al", 0.3751, 0.0504, 0.5396], ["O", 0.3774, 0.4458, 0.8048], ["O", 0.6453, 0.6158, 0.8848], ["O", 0.5978, 0.5558, 0.8015], ["Al", 0.9312, 0.3254, 0.9293], ["Al", 0.5212, 0.4594, 0.7655], ["O", 0.3778, 0.1705, 0.826], ["Al", 0.5743, 0.5798, 0.9359], ["O", 0.7083, 0.4222, 0.6456], ["O", 0.3746, 0.1838, 0.7128], ["Sc", 0.995, 0.1803, 0.6858], ["O", 0.7398, 0.5499, 0.9482], ["O", 0.4972, 0.0688, 0.6424], ["O", 0.1036, 0.8215, 0.7122], ["O", 0.0883, 0.6018, 0.6755], ["O", 0.8194, 0.4288, 0.4688], ["O", 0.1965, 0.758, 0.5726], ["O", 0.4369, 0.7392, 0.8546], ["O", 0.0487, 0.4843, 0.501], ["O", 0.8817, 0.0786, 0.7258], ["Al", 0.4742, 0.213, 0.6139], ["O", 0.8885, 0.7605, 0.6825], ["Al", 0.9256, 0.8945, 0.9103], ["Al", 0.7608, 0.1752, 0.7242], ["Al", 0.3246, 0.6576, 0.8817], ["O", 0.4936, 0.0371, 0.5006], ["O", 0.404, 0.4144, 0.7277], ["Al", 0.7273, 0.529, 0.5037], ["O", 0.2373, 0.0028, 0.9561], ["O", 0.8718, 0.5184, 0.707], ["O", 0.4815, 0.5672, 0.6465], ["O", 0.9028, 0.4014, 0.9764], ["O", 0.4085, 0.8716, 0.9738], ["O", 0.1238, 0.6095, 0.9773], ["Al", 0.8874, 0.5731, 0.7606], ["Al", 0.2764, 0.6604, 0.5439], ["O", 0.3171, 0.2411, 0.6293], ["O", 0.1265, 0.0701, 0.7082], ["O", 0.7279, 0.6785, 0.4899], ["O", 0.647, 0.1234, 0.693], ["Al", 0.4929, 0.0828, 0.7049], ["O", 0.82, 0.5381, 0.548], ["Al", 0.439, 0.8024, 0.703], ["O", 0.5418, 0.0658, 0.7588], ["O", 0.2343, 0.6841, 0.4911], ["Al", 0.1476, 0.4639, 0.6884], ["O", 0.8627, 0.4528, 0.7944], ["O", 0.595, 0.2823, 0.9314], ["Al", 0.1429, 0.1353, 0.5205], ["O", 0.9798, 0.3347, 0.8762], ["O", 0.9867, 0.9417, 0.6434], ["Al", 0.3095, 0.8885, 0.9317], ["O", 0.2701, 0.418, 0.9603], ["O", 0.461, 0.8004, 0.646], ["Al", 0.4166, 0.3254, 0.837], ["Al", 0.1497, 0.4258, 0.5374], ["Al", 0.5706, 0.6625, 0.8398], ["O", 0.5524, 0.3036, 0.8045], ["Al", 0.3665, 0.3118, 0.6796], ["Al", 0.6933, 0.251, 0.8904], ["Al", 0.4012, 0.4297, 0.9323], ["O", 0.1983, 0.6086, 0.857], ["O", 0.1452, 0.2721, 0.5464], ["O", 0.3893, 0.9351, 0.5798], ["O", 0.2153, 0.0206, 0.5469], ["O", 0.1609, 0.1288, 0.8867], ["O", 0.9762, 0.0838, 0.8187], ["O", 0.4544, 0.1666, 0.5614], ["Al", 0.1243, 0.1046, 0.9416], ["O", 0.7705, 0.2078, 0.7784], ["O", 0.2477, 0.7596, 0.9143], ["Al", 0.929, 0.4677, 0.5842], ["O", 0.7184, 0.9218, 0.6415], ["O", 0.0841, 0.4601, 0.5861], ["O", 0.5923, 0.7291, 0.9581], ["Al", 0.1203, 0.9401, 0.6761], ["O", 0.3995, 0.3385, 0.8894], ["Al", 0.3974, 0.9458, 0.6382], ["Al", 0.5985, 0.9188, 0.7782], ["Al", 0.717, 0.3456, 0.7964], ["Sc", 0.2444, 0.1216, 0.7523], ["Al", 0.5321, 0.1367, 0.8101], ["Al", 0.2757, 0.4133, 0.7653], ["Al", 0.6887, 0.8344, 0.9322], ["Al", 0.8905, 0.4321, 0.8489], ["O", 0.5218, 0.4085, 0.578], ["O", 0.0161, 0.6609, 0.7553], ["O", 0.3212, 0.6917, 0.7094], ["O", 0.6087, 0.903, 0.8921], ["O", 0.8384, 0.1257, 0.6355], ["O", 0.0052, 0.7813, 0.9436], ["Al", 0.5624, 0.4439, 0.6291], ["O", 0.397, 0.9517, 0.6997], ["Al", 0.5049, 0.6886, 0.6108]]}, "structure_after_r2scan": {"lattice_angstrom": [[11.361, 0.0, 0.0], [0.0, 11.361, 0.0], [0.0, 0.0, 31.521]], "sites_fractional": [["Ge", 0.9699, 0.9892, 0.4527], ["Ge", 0.2834, 0.2603, 0.4456], ["Ge", 0.9713, 0.4762, 0.4524], ["Ge", 0.2675, 0.7618, 0.446], ["Ge", 0.4698, 0.9787, 0.4491], ["Ge", 0.7486, 0.2772, 0.4498], ["Ge", 0.484, 0.4757, 0.4461], ["Ge", 0.7774, 0.7706, 0.4515], ["Ge", 0.1174, 0.3637, 0.4087], ["Ge", 0.3818, 0.1231, 0.4002], ["Ge", 0.1179, 0.8765, 0.4088], ["Ge", 0.3769, 0.6243, 0.4035], ["Ge", 0.6236, 0.3769, 0.4001], ["Ge", 0.8643, 0.1277, 0.4074], ["Ge", 0.6265, 0.8762, 0.4096], ["Ge", 0.888, 0.6339, 0.4063], ["Ge", 0.9978, 0.244, 0.3609], ["Ge", 0.2448, 0.999, 0.3607], ["Ge", 0.0062, 0.7542, 0.3594], ["Ge", 0.2437, 0.4958, 0.362], ["Ge", 0.5021, 0.2493, 0.3569], ["Ge", 0.7438, 0.0012, 0.3613], ["Ge", 0.5053, 0.75, 0.3608], ["Ge", 0.755, 0.508, 0.3606], ["Ge", 0.125, 0.125, 0.3154], ["Ge", 0.375, 0.375, 0.3154], ["Ge", 0.125, 0.625, 0.3154], ["Ge", 0.375, 0.875, 0.3154], ["Ge", 0.625, 0.125, 0.3154], ["Ge", 0.875, 0.375, 0.3154], ["Ge", 0.625, 0.625, 0.3154], ["Ge", 0.875, 0.875, 0.3154], ["Ge", 0.0, 0.0, 0.2703], ["Ge", 0.25, 0.25, 0.2703], ["Ge", 0.0, 0.5, 0.2703], ["Ge", 0.25, 0.75, 0.2703], ["Ge", 0.5, 0.0, 0.2703], ["Ge", 0.75, 0.25, 0.2703], ["Ge", 0.5, 0.5, 0.2703], ["Ge", 0.75, 0.75, 0.2703], ["Ge", 0.125, 0.375, 0.2253], ["Ge", 0.375, 0.125, 0.2253], ["Ge", 0.125, 0.875, 0.2253], ["Ge", 0.375, 0.625, 0.2253], ["Ge", 0.625, 0.375, 0.2253], ["Ge", 0.875, 0.125, 0.2253], ["Ge", 0.625, 0.875, 0.2253], ["Ge", 0.875, 0.625, 0.2253], ["Ge", 0.0, 0.25, 0.1802], ["Ge", 0.25, 0.0, 0.1802], ["Ge", 0.0, 0.75, 0.1802], ["Ge", 0.25, 0.5, 0.1802], ["Ge", 0.5, 0.25, 0.1802], ["Ge", 0.75, 0.0, 0.1802], ["Ge", 0.5, 0.75, 0.1802], ["Ge", 0.75, 0.5, 0.1802], ["Ge", 0.125, 0.125, 0.1352], ["Ge", 0.375, 0.375, 0.1352], ["Ge", 0.125, 0.625, 0.1352], ["Ge", 0.375, 0.875, 0.1352], ["Ge", 0.625, 0.125, 0.1352], ["Ge", 0.875, 0.375, 0.1352], ["Ge", 0.625, 0.625, 0.1352], ["Ge", 0.875, 0.875, 0.1352], ["Ge", 1.0, 0.9963, 0.0897], ["Ge", 0.2557, 0.2497, 0.0898], ["Ge", 0.9922, 0.5077, 0.0918], ["Ge", 0.2561, 0.7427, 0.0903], ["Ge", 0.4936, 0.0103, 0.0908], ["Ge", 0.7485, 0.2518, 0.0899], ["Ge", 0.5022, 0.497, 0.0868], ["Ge", 0.7494, 0.7492, 0.0907], ["Ge", 0.1241, 0.3841, 0.0527], ["Ge", 0.3956, 0.148, 0.0396], ["Ge", 0.1294, 0.8664, 0.047], ["Ge", 0.3748, 0.6193, 0.0409], ["Ge", 0.6347, 0.3776, 0.0398], ["Ge", 0.8743, 0.1256, 0.046], ["Ge", 0.6197, 0.8791, 0.0517], ["Ge", 0.8796, 0.6366, 0.0431], ["Ge", 0.0199, 0.246, 0.0095], ["Ge", 0.2431, 0.0197, 0.0133], ["Ge", 0.0294, 0.7309, 0.9966], ["Ge", 0.2215, 0.5083, 0.0027], ["Ge", 0.5629, 0.2352, 0.9877], ["Ge", 0.735, 0.0053, 0.0069], ["Ge", 0.484, 0.7763, 0.0045], ["Ge", 0.78, 0.4915, 0.999], ["Al", 0.9165, 0.6084, 0.6708], ["O", 0.8104, 0.9905, 0.8818], ["O", 0.1814, 0.9975, 0.8092], ["O", 0.5063, 0.4658, 0.9714], ["Al", 0.2518, 0.0666, 0.8539], ["O", 0.8699, 0.8779, 0.4838], ["O", 0.0557, 0.3262, 0.6745], ["O", 0.6299, 0.6506, 0.5978], ["Al", 0.8334, 0.912, 0.5432], ["O", 0.6456, 0.3945, 0.7447], ["O", 0.0521, 0.1426, 0.6272], ["O", 0.3343, 0.9554, 0.8847], ["Sc", 0.1381, 0.2853, 0.6146], ["Al", 0.8481, 0.0331, 0.781], ["Sc", 0.6139, 0.1297, 0.5394], ["Al", 0.7725, 0.6508, 0.5844], ["Al", 0.2178, 0.8919, 0.5803], ["O", 0.1798, 0.2673, 0.7644], ["O", 0.5026, 0.5821, 0.7302], ["O", 0.9494, 0.9995, 0.5584], ["O", 0.7921, 0.7685, 0.9058], ["Al", 0.7353, 0.4121, 0.6994], ["O", 0.6179, 0.1354, 0.8569], ["O", 0.2659, 0.4376, 0.6661], ["O", 0.4127, 0.642, 0.5625], ["O", 0.7564, 0.6715, 0.7583], ["O", 0.7726, 0.9106, 0.9647], ["O", 0.7164, 0.965, 0.8], ["O", 0.5917, 0.7673, 0.8099], ["Al", 0.6598, 0.0564, 0.6417], ["O", 0.5423, 0.809, 0.7366], ["O", 0.8046, 0.2749, 0.6909], ["Al", 0.7601, 0.2684, 0.6286], ["Sc", 0.0594, 0.6916, 0.889], ["O", 0.1233, 0.124, 0.0037], ["O", 0.2742, 0.4899, 0.5384], ["Al", 0.456, 0.8784, 0.8644], ["O", 0.7045, 0.9896, 0.5425], ["O", 0.9799, 0.0196, 0.9318], ["O", 0.4857, 0.3083, 0.6554], ["O", 0.3804, 0.3722, 0.4661], ["O", 0.2655, 0.1611, 0.4868], ["O", 0.862, 0.3206, 0.5936], ["O", 0.5529, 0.5017, 0.4986], ["Al", 0.1391, 0.6626, 0.721], ["Al", 0.4358, 0.4926, 0.5431], ["O", 0.0325, 0.2443, 0.9521], ["Al", 0.836, 0.8488, 0.6402], ["O", 0.9426, 0.8963, 0.7757], ["O", 0.0271, 0.0987, 0.4843], ["Sc", 0.9342, 0.1275, 0.8802], ["O", 0.7226, 0.3561, 0.8544], ["O", 0.803, 0.217, 0.9191], ["Al", 0.774, 0.6187, 0.9018], ["O", 0.8342, 0.7943, 0.5832], ["Al", 0.6756, 0.9886, 0.8556], ["Al", 0.9416, 0.0558, 0.608], ["Al", 0.0357, 0.9407, 0.8189], ["O", 0.62, 0.0899, 0.9852], ["O", 0.8945, 0.5595, 0.8768], ["O", 0.3602, 0.8764, 0.4647], ["Al", 0.9453, 0.7937, 0.7347], ["Al", 0.3793, 0.5416, 0.6947], ["O", 0.6323, 0.1852, 0.6062], ["O", 0.1652, 0.5068, 0.7395], ["O", 0.8719, 0.578, 0.6199], ["O", 0.0109, 0.8507, 0.8648], ["O", 0.5035, 0.9703, 0.8256], ["O", 0.4058, 0.5748, 0.9159], ["O", 0.2166, 0.9258, 0.6356], ["Al", 0.6037, 0.672, 0.7616], ["O", 0.6796, 0.2368, 0.4957], ["Al", 0.3719, 0.032, 0.5404], ["O", 0.351, 0.434, 0.8043], ["O", 0.6239, 0.6102, 0.8867], ["O", 0.567, 0.5443, 0.8037], ["Al", 0.9125, 0.3217, 0.9304], ["Al", 0.4972, 0.4472, 0.766], ["O", 0.3582, 0.1634, 0.8282], ["Al", 0.558, 0.5797, 0.9387], ["O", 0.6878, 0.4119, 0.6462], ["O", 0.3553, 0.1726, 0.713], ["Sc", 0.9746, 0.171, 0.6858], ["O", 0.725, 0.5509, 0.9504], ["O", 0.4782, 0.0558, 0.6431], ["O", 0.0925, 0.8147, 0.7112], ["O", 0.0689, 0.5935, 0.6749], ["O", 0.8126, 0.4262, 0.4681], ["O", 0.1796, 0.7505, 0.5704], ["O", 0.4135, 0.7307, 0.8577], ["O", 0.0369, 0.4799, 0.5016], ["O", 0.8614, 0.0707, 0.7268], ["Al", 0.4543, 0.1984, 0.6149], ["O", 0.8723, 0.7538, 0.6838], ["Al", 0.9041, 0.8915, 0.9134], ["Al", 0.7402, 0.1668, 0.7248], ["Al", 0.3023, 0.6527, 0.8863], ["O", 0.4878, 0.0313, 0.5008], ["O", 0.3819, 0.4013, 0.7275], ["Al", 0.7168, 0.5249, 0.5025], ["O", 0.2229, 0.0024, 0.9566], ["O", 0.8527, 0.5092, 0.7073], ["O", 0.4623, 0.5542, 0.6466], ["O", 0.8907, 0.3997, 0.9776], ["O", 0.3897, 0.8696, 0.9763], ["O", 0.1143, 0.606, 0.9803], ["Al", 0.8642, 0.5666, 0.7607], ["Al", 0.2637, 0.6535, 0.5428], ["O", 0.2978, 0.2276, 0.6297], ["O", 0.1069, 0.0608, 0.7076], ["O", 0.7195, 0.6742, 0.4887], ["O", 0.6271, 0.1119, 0.6939], ["Al", 0.4725, 0.0702, 0.7053], ["O", 0.8041, 0.5321, 0.548], ["Al", 0.4173, 0.79, 0.7037], ["O", 0.5183, 0.0545, 0.7596], ["O", 0.2351, 0.6773, 0.4893], ["Al", 0.1254, 0.4544, 0.6875], ["O", 0.8435, 0.4444, 0.7948], ["O", 0.5706, 0.2695, 0.9343], ["Al", 0.1413, 0.1323, 0.5188], ["O", 0.9575, 0.3267, 0.8769], ["O", 0.968, 0.9345, 0.6446], ["Al", 0.2923, 0.8849, 0.933], ["O", 0.2614, 0.4104, 0.9633], ["O", 0.4418, 0.7871, 0.647], ["Al", 0.3961, 0.3189, 0.8373], ["Al", 0.1349, 0.419, 0.5382], ["Al", 0.5448, 0.6515, 0.8417], ["O", 0.5306, 0.2953, 0.8044], ["Al", 0.3464, 0.3, 0.6797], ["Al", 0.6701, 0.2456, 0.8923], ["Al", 0.3914, 0.4251, 0.9345], ["O", 0.1771, 0.6022, 0.8616], ["O", 0.1349, 0.2652, 0.5469], ["O", 0.3767, 0.918, 0.5799], ["O", 0.2116, 0.013, 0.5437], ["O", 0.1413, 0.1218, 0.887], ["O", 0.9517, 0.076, 0.8204], ["O", 0.4407, 0.1535, 0.5624], ["Al", 0.1072, 0.1009, 0.9419], ["O", 0.7481, 0.1977, 0.7792], ["O", 0.2257, 0.7567, 0.9178], ["Al", 0.9105, 0.4593, 0.5844], ["O", 0.7013, 0.9125, 0.6431], ["O", 0.0655, 0.4501, 0.5867], ["O", 0.5779, 0.7292, 0.9603], ["Al", 0.1053, 0.9338, 0.6745], ["O", 0.3909, 0.3434, 0.8893], ["Al", 0.3798, 0.9319, 0.6383], ["Al", 0.5772, 0.9086, 0.7795], ["Al", 0.6957, 0.3365, 0.7969], ["Sc", 0.2239, 0.1105, 0.7517], ["Al", 0.5114, 0.1289, 0.8106], ["Al", 0.2517, 0.4002, 0.7645], ["Al", 0.673, 0.8321, 0.9328], ["Al", 0.869, 0.4247, 0.8492], ["O", 0.5068, 0.4003, 0.5767], ["O", 0.9943, 0.6556, 0.7542], ["O", 0.3001, 0.6793, 0.7092], ["O", 0.588, 0.8979, 0.8938], ["O", 0.8209, 0.1176, 0.6361], ["O", 0.987, 0.7752, 0.9456], ["Al", 0.543, 0.4314, 0.6285], ["O", 0.3747, 0.9395, 0.6997], ["Al", 0.4876, 0.6768, 0.6115]]}, "definitions": "The barrier for holes is the channel's valence edge less the insulator's, and that for electrons is the insulator's conduction edge less the channel's. By our own rule, the glass's valence edge passes over one filled level for every 20 anions, which in oxides usually puts it 0.2 to 0.7 eV under the highest, and with nitrogen can put it further. Its conduction edge passes over up to as many empty levels that are spread over fewer than ten atoms.", "run_times": ["r²SCAN and HSE06 on the channel's crystal in our DFT code (8 atoms): 44 s on 16 vCPUs (Intel Xeon).", "melt, quench and vibrations of the glass with PET-MAD, 6 runs (125 atoms): 1,288 to 2,532 s each on 4 vCPUs (AMD EPYC, Intel Xeon).", "r²SCAN relaxation of the glass in our DFT code, 6 runs (125 atoms): 91 to 264 s each on 16 vCPUs (AMD EPYC).", "levels of the glass in our DFT code, once with HSE06 and twice with dielectric-dependent PBE0, 6 runs (125 atoms): 146 to 462 s each on 16 vCPUs (AMD EPYC, Intel Xeon).", "melt and quench of the insulator on the channel with PET-MAD, 10 runs (254 atoms): 1,307 to 1,928 s each on 16 vCPUs (AMD EPYC).", "r²SCAN relaxation of the stack in our DFT code, 10 runs (254 atoms): 185 to 404 s each on 16 vCPUs (AMD EPYC, Intel Xeon)."]}